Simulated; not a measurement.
{"series": "dissociative adsorption, as the site changes (reaction: SiH₄(g) → SiH₃* + H*; crystal: InP; face: (110); cover of the other sites: none)", "what_changes": "the site", "about": "These values are gathered from the members' own records, and the series may have further members that aren't given here. A pair of members is compared in the methods that have both. The methods disagree on it if two put it in opposite orders, each by more than any stated margin, and it's otherwise too close to tell if one is within that margin. Signs are counted likewise. A percentage is null where the mean size is within the margin. Agreement between methods doesn't show that they're right.", "quantities": [{"quantity": "the barrier from the lowest earlier minimum on the surface to the saddle, in eV", "methods_and_checks": ["Plane-wave PAW DFT on slabs in VASP 6.6.1, with no zero-point terms. A learned potential proposed the structures, r²SCAN+rVV10 converged them, and any other method is a single point on those. This sort of step missed our check against measurements. Against 3 measured activation energies of hydrides' and HCl's sticking on Si(001) and Ge(001), with zero-point terms added and the lowest of our mechanisms for each, r²SCAN+rVV10 was off by 0.33 eV on average (98% of their mean size), and too low in each. On the same structures the error was 0.26 eV (77%) in HSE06-D3(BJ), 0.21 eV (62%) in rev-vdW-DF2, 0.19 eV (57%) in RPBE. An apparent activation energy of sticking is only a rough measure of the saddle's energy from the gas. These checks, and any counts of repeated searches, are from calculations in our DFT code, another code. On our DFT code's structures for 81 cases, VASP's barriers and energies differed from that code's by a mean 0.016 eV in r²SCAN+rVV10 (1.4% of their mean size), by 0.009 eV or less in HSE06-D3(BJ) and RPBE (under 1%), and by 0.031 eV in rev-vdW-DF2 (3%). In the 38 quickest of 64 cases that were repeated whole, r²SCAN+rVV10's values differed by a median 0.013 eV (1%). But three of those searches ended with another path or site, and had values up to fourfold, or 1.5 eV, apart. RPBE has no dispersion term, so can put a state that dispersion binds, as it does a large adsorbed molecule, far too high. The methods' agreement is therefore also counted without it."], "members": [{"member": "at two bonded surface atoms (bare In and bare P)", "r²SCAN+rVV10": 1.21, "HSE06-D3(BJ)": 1.2, "rev-vdW-DF2": 1.21, "RPBE": 1.16}, {"member": "at two top atoms that face each other across a trough (bare In and bare P)", "r²SCAN+rVV10": 0.4, "HSE06-D3(BJ)": 0.32, "rev-vdW-DF2": 0.44, "RPBE": 0.7}], "agreement": {"margin": 0.03, "all methods but RPBE": {"on_each_member's_sign": {"agree": 2, "disagree": 0}, "on_each_pair's_order": {"agree": 1, "disagree": 0}}, "all methods": {"on_each_member's_sign": {"agree": 2, "disagree": 0}, "on_each_pair's_order": {"agree": 1, "disagree": 0}}, "HSE06-D3(BJ) against r²SCAN+rVV10": {"on_each_member's_sign": {"agree": 2, "disagree": 0}, "on_each_pair's_order": {"agree": 1, "disagree": 0}, "mean_difference": -0.045, "mean_absolute_difference_as_percent_of_the_mean_size": 5.6, "mean_absolute_difference_in_changes_between_members_as_percent_of_their_mean_size": 8.6}, "rev-vdW-DF2 against r²SCAN+rVV10": {"on_each_member's_sign": {"agree": 2, "disagree": 0}, "on_each_pair's_order": {"agree": 1, "disagree": 0}, "mean_difference": 0.02, "mean_absolute_difference_as_percent_of_the_mean_size": 2.5, "mean_absolute_difference_in_changes_between_members_as_percent_of_their_mean_size": 4.9}, "RPBE against r²SCAN+rVV10": {"on_each_member's_sign": {"agree": 2, "disagree": 0}, "on_each_pair's_order": {"agree": 1, "disagree": 0}, "mean_difference": 0.125, "mean_absolute_difference_as_percent_of_the_mean_size": 21.7, "mean_absolute_difference_in_changes_between_members_as_percent_of_their_mean_size": 43.2}}}, {"quantity": "the largest rise on the whole way from the reactants to the products, any desorption included, in eV", "methods_and_checks": ["Plane-wave PAW DFT on slabs in VASP 6.6.1, with no zero-point terms. A learned potential proposed the structures, r²SCAN+rVV10 converged them, and any other method is a single point on those. This sort of step missed our check against measurements. Against 3 measured activation energies of hydrides' and HCl's sticking on Si(001) and Ge(001), with zero-point terms added and the lowest of our mechanisms for each, r²SCAN+rVV10 was off by 0.33 eV on average (98% of their mean size), and too low in each. On the same structures the error was 0.26 eV (77%) in HSE06-D3(BJ), 0.21 eV (62%) in rev-vdW-DF2, 0.19 eV (57%) in RPBE. An apparent activation energy of sticking is only a rough measure of the saddle's energy from the gas. These checks, and any counts of repeated searches, are from calculations in our DFT code, another code. On our DFT code's structures for 81 cases, VASP's barriers and energies differed from that code's by a mean 0.016 eV in r²SCAN+rVV10 (1.4% of their mean size), by 0.009 eV or less in HSE06-D3(BJ) and RPBE (under 1%), and by 0.031 eV in rev-vdW-DF2 (3%). In the 38 quickest of 64 cases that were repeated whole, r²SCAN+rVV10's values differed by a median 0.013 eV (1%). But three of those searches ended with another path or site, and had values up to fourfold, or 1.5 eV, apart. RPBE has no dispersion term, so can put a state that dispersion binds, as it does a large adsorbed molecule, far too high. The methods' agreement is therefore also counted without it."], "members": [{"member": "at two bonded surface atoms (bare In and bare P)", "r²SCAN+rVV10": 1.21, "HSE06-D3(BJ)": 1.2, "rev-vdW-DF2": 1.21, "RPBE": 1.26}, {"member": "at two top atoms that face each other across a trough (bare In and bare P)", "r²SCAN+rVV10": 0.4, "HSE06-D3(BJ)": 0.32, "rev-vdW-DF2": 0.44, "RPBE": 0.8}], "agreement": {"margin": 0.03, "all methods but RPBE": {"on_each_member's_sign": {"agree": 2, "disagree": 0}, "on_each_pair's_order": {"agree": 1, "disagree": 0}}, "all methods": {"on_each_member's_sign": {"agree": 2, "disagree": 0}, "on_each_pair's_order": {"agree": 1, "disagree": 0}}, "HSE06-D3(BJ) against r²SCAN+rVV10": {"on_each_member's_sign": {"agree": 2, "disagree": 0}, "on_each_pair's_order": {"agree": 1, "disagree": 0}, "mean_difference": -0.045, "mean_absolute_difference_as_percent_of_the_mean_size": 5.6, "mean_absolute_difference_in_changes_between_members_as_percent_of_their_mean_size": 8.6}, "rev-vdW-DF2 against r²SCAN+rVV10": {"on_each_member's_sign": {"agree": 2, "disagree": 0}, "on_each_pair's_order": {"agree": 1, "disagree": 0}, "mean_difference": 0.02, "mean_absolute_difference_as_percent_of_the_mean_size": 2.5, "mean_absolute_difference_in_changes_between_members_as_percent_of_their_mean_size": 4.9}, "RPBE against r²SCAN+rVV10": {"on_each_member's_sign": {"agree": 2, "disagree": 0}, "on_each_pair's_order": {"agree": 1, "disagree": 0}, "mean_difference": 0.225, "mean_absolute_difference_as_percent_of_the_mean_size": 28.0, "mean_absolute_difference_in_changes_between_members_as_percent_of_their_mean_size": 43.2}}}, {"quantity": "the saddle's energy from the gas, in eV", "methods_and_checks": ["Plane-wave PAW DFT on slabs in VASP 6.6.1, with no zero-point terms. A learned potential proposed the structures, r²SCAN+rVV10 converged them, and any other method is a single point on those. This sort of step missed our check against measurements. Against 3 measured activation energies of hydrides' and HCl's sticking on Si(001) and Ge(001), with zero-point terms added and the lowest of our mechanisms for each, r²SCAN+rVV10 was off by 0.33 eV on average (98% of their mean size), and too low in each. On the same structures the error was 0.26 eV (77%) in HSE06-D3(BJ), 0.21 eV (62%) in rev-vdW-DF2, 0.19 eV (57%) in RPBE. An apparent activation energy of sticking is only a rough measure of the saddle's energy from the gas. These checks, and any counts of repeated searches, are from calculations in our DFT code, another code. On our DFT code's structures for 81 cases, VASP's barriers and energies differed from that code's by a mean 0.016 eV in r²SCAN+rVV10 (1.4% of their mean size), by 0.009 eV or less in HSE06-D3(BJ) and RPBE (under 1%), and by 0.031 eV in rev-vdW-DF2 (3%). In the 38 quickest of 64 cases that were repeated whole, r²SCAN+rVV10's values differed by a median 0.013 eV (1%). But three of those searches ended with another path or site, and had values up to fourfold, or 1.5 eV, apart. RPBE has no dispersion term, so can put a state that dispersion binds, as it does a large adsorbed molecule, far too high. The methods' agreement is therefore also counted without it."], "members": [{"member": "at two bonded surface atoms (bare In and bare P)", "r²SCAN+rVV10": 0.85, "HSE06-D3(BJ)": 0.75, "rev-vdW-DF2": 0.88, "RPBE": 1.26}, {"member": "at two top atoms that face each other across a trough (bare In and bare P)", "r²SCAN+rVV10": 0.04, "HSE06-D3(BJ)": -0.13, "rev-vdW-DF2": 0.12, "RPBE": 0.8}], "agreement": {"margin": 0.03, "all methods but RPBE": {"on_each_member's_sign": {"agree": 1, "disagree": 1}, "on_each_pair's_order": {"agree": 1, "disagree": 0}}, "all methods": {"on_each_member's_sign": {"agree": 1, "disagree": 1}, "on_each_pair's_order": {"agree": 1, "disagree": 0}}, "HSE06-D3(BJ) against r²SCAN+rVV10": {"on_each_member's_sign": {"agree": 1, "disagree": 1}, "on_each_pair's_order": {"agree": 1, "disagree": 0}, "mean_difference": -0.135, "mean_absolute_difference_as_percent_of_the_mean_size": 30.3, "mean_absolute_difference_in_changes_between_members_as_percent_of_their_mean_size": 8.6}, "rev-vdW-DF2 against r²SCAN+rVV10": {"on_each_member's_sign": {"agree": 2, "disagree": 0}, "on_each_pair's_order": {"agree": 1, "disagree": 0}, "mean_difference": 0.055, "mean_absolute_difference_as_percent_of_the_mean_size": 12.4, "mean_absolute_difference_in_changes_between_members_as_percent_of_their_mean_size": 6.2}, "RPBE against r²SCAN+rVV10": {"on_each_member's_sign": {"agree": 2, "disagree": 0}, "on_each_pair's_order": {"agree": 1, "disagree": 0}, "mean_difference": 0.585, "mean_absolute_difference_as_percent_of_the_mean_size": 131.5, "mean_absolute_difference_in_changes_between_members_as_percent_of_their_mean_size": 43.2}}}, {"quantity": "the adsorption energy, in eV", "methods_and_checks": ["Plane-wave PAW DFT on slabs in VASP 6.6.1, with no zero-point terms. A learned potential proposed the structures, r²SCAN+rVV10 converged them, and any other method is a single point on those. This sort of step missed our check against measurements. Against 3 measured activation energies of hydrides' and HCl's sticking on Si(001) and Ge(001), with zero-point terms added and the lowest of our mechanisms for each, r²SCAN+rVV10 was off by 0.33 eV on average (98% of their mean size), and too low in each. On the same structures the error was 0.26 eV (77%) in HSE06-D3(BJ), 0.21 eV (62%) in rev-vdW-DF2, 0.19 eV (57%) in RPBE. An apparent activation energy of sticking is only a rough measure of the saddle's energy from the gas. These checks, and any counts of repeated searches, are from calculations in our DFT code, another code. On our DFT code's structures for 81 cases, VASP's barriers and energies differed from that code's by a mean 0.016 eV in r²SCAN+rVV10 (1.4% of their mean size), by 0.009 eV or less in HSE06-D3(BJ) and RPBE (under 1%), and by 0.031 eV in rev-vdW-DF2 (3%). In the 38 quickest of 64 cases that were repeated whole, r²SCAN+rVV10's values differed by a median 0.013 eV (1%). But three of those searches ended with another path or site, and had values up to fourfold, or 1.5 eV, apart. RPBE has no dispersion term, so can put a state that dispersion binds, as it does a large adsorbed molecule, far too high. The methods' agreement is therefore also counted without it."], "members": [{"member": "at two bonded surface atoms (bare In and bare P)", "r²SCAN+rVV10": -0.36, "HSE06-D3(BJ)": -0.45, "rev-vdW-DF2": -0.33, "RPBE": 0.1}, {"member": "at two top atoms that face each other across a trough (bare In and bare P)", "r²SCAN+rVV10": -0.36, "HSE06-D3(BJ)": -0.45, "rev-vdW-DF2": -0.32, "RPBE": 0.1}], "agreement": {"margin": 0.03, "all methods but RPBE": {"on_each_member's_sign": {"agree": 2, "disagree": 0}, "on_each_pair's_order": {"agree": 0, "disagree": 0, "too_close_to_tell": 1}}, "all methods": {"on_each_member's_sign": {"agree": 0, "disagree": 2}, "on_each_pair's_order": {"agree": 0, "disagree": 0, "too_close_to_tell": 1}}, "HSE06-D3(BJ) against r²SCAN+rVV10": {"on_each_member's_sign": {"agree": 2, "disagree": 0}, "on_each_pair's_order": {"agree": 0, "disagree": 0, "too_close_to_tell": 1}, "mean_difference": -0.09, "mean_absolute_difference_as_percent_of_the_mean_size": 25.0, "mean_absolute_difference_in_changes_between_members_as_percent_of_their_mean_size": null}, "rev-vdW-DF2 against r²SCAN+rVV10": {"on_each_member's_sign": {"agree": 2, "disagree": 0}, "on_each_pair's_order": {"agree": 0, "disagree": 0, "too_close_to_tell": 1}, "mean_difference": 0.035, "mean_absolute_difference_as_percent_of_the_mean_size": 9.7, "mean_absolute_difference_in_changes_between_members_as_percent_of_their_mean_size": null}, "RPBE against r²SCAN+rVV10": {"on_each_member's_sign": {"agree": 0, "disagree": 2}, "on_each_pair's_order": {"agree": 0, "disagree": 0, "too_close_to_tell": 1}, "mean_difference": 0.46, "mean_absolute_difference_as_percent_of_the_mean_size": 127.8, "mean_absolute_difference_in_changes_between_members_as_percent_of_their_mean_size": null}}}, {"quantity": "the reaction energy, in eV", "methods_and_checks": ["Plane-wave PAW DFT on slabs in VASP 6.6.1, with no zero-point terms. A learned potential proposed the structures, r²SCAN+rVV10 converged them, and any other method is a single point on those. This sort of step missed our check against measurements. Against 3 measured activation energies of hydrides' and HCl's sticking on Si(001) and Ge(001), with zero-point terms added and the lowest of our mechanisms for each, r²SCAN+rVV10 was off by 0.33 eV on average (98% of their mean size), and too low in each. On the same structures the error was 0.26 eV (77%) in HSE06-D3(BJ), 0.21 eV (62%) in rev-vdW-DF2, 0.19 eV (57%) in RPBE. An apparent activation energy of sticking is only a rough measure of the saddle's energy from the gas. These checks, and any counts of repeated searches, are from calculations in our DFT code, another code. On our DFT code's structures for 81 cases, VASP's barriers and energies differed from that code's by a mean 0.016 eV in r²SCAN+rVV10 (1.4% of their mean size), by 0.009 eV or less in HSE06-D3(BJ) and RPBE (under 1%), and by 0.031 eV in rev-vdW-DF2 (3%). In the 38 quickest of 64 cases that were repeated whole, r²SCAN+rVV10's values differed by a median 0.013 eV (1%). But three of those searches ended with another path or site, and had values up to fourfold, or 1.5 eV, apart. RPBE has no dispersion term, so can put a state that dispersion binds, as it does a large adsorbed molecule, far too high. The methods' agreement is therefore also counted without it."], "members": [{"member": "at two bonded surface atoms (bare In and bare P)", "r²SCAN+rVV10": -0.74, "HSE06-D3(BJ)": -0.89, "rev-vdW-DF2": -0.64, "RPBE": -0.08}, {"member": "at two top atoms that face each other across a trough (bare In and bare P)", "r²SCAN+rVV10": -0.34, "HSE06-D3(BJ)": -0.48, "rev-vdW-DF2": -0.27, "RPBE": 0.25}], "agreement": {"margin": 0.03, "all methods but RPBE": {"on_each_member's_sign": {"agree": 2, "disagree": 0}, "on_each_pair's_order": {"agree": 1, "disagree": 0}}, "all methods": {"on_each_member's_sign": {"agree": 1, "disagree": 1}, "on_each_pair's_order": {"agree": 1, "disagree": 0}}, "HSE06-D3(BJ) against r²SCAN+rVV10": {"on_each_member's_sign": {"agree": 2, "disagree": 0}, "on_each_pair's_order": {"agree": 1, "disagree": 0}, "mean_difference": -0.145, "mean_absolute_difference_as_percent_of_the_mean_size": 26.9, "mean_absolute_difference_in_changes_between_members_as_percent_of_their_mean_size": 2.5}, "rev-vdW-DF2 against r²SCAN+rVV10": {"on_each_member's_sign": {"agree": 2, "disagree": 0}, "on_each_pair's_order": {"agree": 1, "disagree": 0}, "mean_difference": 0.085, "mean_absolute_difference_as_percent_of_the_mean_size": 15.7, "mean_absolute_difference_in_changes_between_members_as_percent_of_their_mean_size": 7.5}, "RPBE against r²SCAN+rVV10": {"on_each_member's_sign": {"agree": 1, "disagree": 1}, "on_each_pair's_order": {"agree": 1, "disagree": 0}, "mean_difference": 0.625, "mean_absolute_difference_as_percent_of_the_mean_size": 115.7, "mean_absolute_difference_in_changes_between_members_as_percent_of_their_mean_size": 17.5}}}]}